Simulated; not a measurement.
{"formula": "LaPdBi", "space_group": "F-43m", "property": "relaxed structure and ground state", "method": {"name": "PBE", "program": "dft", "in_general": "The crystal is relaxed with density functional theory in a plane-wave PAW code, using PBE, a GGA functional, with spin. DFT starts from a learned potential's guess (PET-MAD or PET-OMat) where that lies near the starting structure, and from the starting structure too where the guess goes far. A few collinear magnetic orders are tried wherever a moment survives, and the relaxation keeps the starting symmetry unless such an order lowers it. All this is at 0 K, for perfectly ordered crystals, without zero-point energy, spin–orbit coupling, a Hubbard U or long-range dispersion forces.", "caveats": ["Spin–orbit coupling, which is left out, may narrow or close this gap. In our tests on 266 insulators with bismuth, pooled over methods from PBE and r²SCAN to hybrids and G₀W₀, it took 0.45 eV off the gap in the median, and up to 1.7."]}, "structure": {"cell": {"a": 6.956}, "sites": [["La", "4a", 0, 0, 0], ["Pd", "4c", 0.25, 0.25, 0.25], ["Bi", "4b", 0.5, 0.5, 0.5]], "relaxed_in": "PBE", "starting_structure": "a calculated one from the Materials Project", "before_relaxation": {"space_group": "F-43m", "cell": {"a": 6.925}, "sites": [["La", "4a", 0, 0, 0], ["Pd", "4c", 0.25, 0.25, 0.25], ["Bi", "4b", 0.5, 0.5, 0.5]]}}, "values": {"volume_Å3_per_atom": 28.05, "density_g_per_cm3": 8.96, "formation_energy_eV_per_atom": -0.989, "band_gap_eV": 0.25, "least_direct_gap_eV": 0.25, "magnetic_order": "none"}, "notes_on_the_results": {"notes": ["Relaxed LaPdBi: space group F-43m, 3 atoms in the primitive cell, 28.05 Å³ per atom, 8.96 g/cm³", "Neighbours: La has 4 Pd at 3.01 Å and 6 Bi at 3.48 Å. Pd has 4 Bi at 3.01 Å and 4 La at 3.01 Å. Bi has 4 Pd at 3.01 Å and 6 La at 3.48 Å.", "Formation energy: −0.989 eV per atom, from double hcp La (space group P6_3/mmc), fcc Pd (space group Fm-3m) and rhombohedral Bi (space group R-3m).", "Magnetism: no moments survive from a start with parallel spins.", "Band gap (PBE): 0.25 eV, direct, at Γ. Spin–orbit coupling, which is left out, may narrow or close this gap. In our tests on 266 insulators with bismuth, pooled over methods from PBE and r²SCAN to hybrids and G₀W₀, it took 0.45 eV off the gap in the median, and up to 1.7."]}, "run_times": {"this_calculation": ["PBE single point, 5 runs (3 atoms): from 2 s (5×5×5 k-mesh, light settings) to 12 s (8×8×8 k-mesh) on 4 vCPUs, summing to 28 s.", "PBE relaxation (3 atoms, 6×6×6 k-mesh, 4 steps): 6 s on 4 vCPUs (AMD EPYC).", "PBE single point with band energies, 3 runs (3 atoms, 7×7×7 k-mesh): from 3 s (bands at 68 k-points) to 7 s (bands at 2 k-points) on 4 vCPUs, summing to 17 s.", "Together these used 3.4 vCPU-minutes."]}}